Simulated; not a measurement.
{"formula": "Ti2IrZn", "space_group": "Cmcm", "property": "plasma frequency and Fermi velocity", "method": {"name": "r²SCAN", "program": "The DFT code and BoltzTraP2 26.3.1", "known_error": "In our tests on 28 metals, its plasma frequencies missed the measured ones by 13% in the median and were mostly too high, most of all in the magnets Fe and FeSn, at 1.7 and 2.6 times the measured."}, "notes": ["BoltzTraP2 interpolated the bands from 390 irreducible k-points. The sums over the Fermi surface are at 300 K, without spin–orbit coupling. The plasma frequency is Drude's, unscreened. All electrons are taken to have one mean free path λ, which isn't calculated. Correlations that make electrons heavier are left out.", "These are the figures of the magnetic order that is given, and can change much with that order."], "caution": "The crystal's structure or ground state is in some doubt; see the notes after the results.", "structure": {"cell": {"a": 6.444, "b": 8.634, "c": 4.297}, "sites": [["Ti", "8g", 0.2534, 0.1189, 0.25], ["Ir", "4c", 0, 0.8705, 0.25], ["Zn", "4c", 0, 0.363, 0.25]], "relaxed_in": "r²SCAN", "starting_structure": "a calculated one from the Alexandria database"}, "values": {"plasma_frequency_eV": 2.62, "rms_fermi_velocity_1e5_m_per_s": 2.16, "resistivity_times_mean_free_path_1e-16_ohm_m2": 17.6, "lowest_plasma_frequency_eV": 2.2, "highest_plasma_frequency_eV": 3.18, "resistivity_times_mean_free_path_along_best_axis_1e-16_ohm_m2": 13.2, "resistivity_times_mean_free_path_along_worst_axis_1e-16_ohm_m2": 23.5}, "ground_state": {"method": "r²SCAN", "program": "dft", "energy_above_hull_meV_per_atom": 49, "magnetic_order": "antiferromagnetic", "kind_of_order_is_decided_in_this_method": false}, "notes_on_the_results": {"notes": ["The plasma frequency is 3.18 eV along c, 2.40 along b and 2.20 along a, with a root mean square of 2.62. On their own k-mesh, these sums have 0.84 states per eV and atom at the Fermi level.", "The resistivity times λ is 13.2 × 10⁻¹⁶ Ω m² along c, 19.3 along b and 23.5 along a, with a harmonic mean of 17.6.", "The remaining notes are on the crystal's structure and ground state.", "The magnetic order is undecided, since the lowest states are too close to rank with confidence. DFT often gives a metal weak moments that the real one lacks, so this one's may not be real."]}, "run_times": {"this_property": ["r²SCAN single point with band energies, 5 runs (16 atoms, 360 k-points, spin-polarised): from 55 s (bands at 320 k-points) to 88 s (bands at 160 k-points) on 16 vCPUs, summing to 5.8 min.", "BoltzTraP2, band interpolation and Boltzmann transport, 3 runs (16 atoms): from 6 s (28 bands, 69 irreducible k-points) to 7 s (30 bands, 390 irreducible k-points) on 4 vCPUs (Intel Xeon), summing to 19 s.", "Together these used 94 vCPU-minutes."]}}